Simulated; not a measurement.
{"film": "NiSi2", "face": "NiSi₂(111)", "precursor": "Ni(iPr-dad)2", "co_reactants": ["SiHCl3", "H2"], "abbreviations": {"iPr-dad": "1,4-diisopropyl-1,4-diazabutadiene, C8H16N2"}, "about": "A calculated cycle of thermal atomic layer deposition (ALD), in growth on one face of the film itself, so it says nothing of nucleation on another material. Its values are calculated, and use a measurement only where they say so. The precursor and the process may never have been tried, and volatility wasn't calculated. * marks an adsorbed species, (g) a gas and (s) a solid. Formulas show which atoms are joined, and no multiple bonds.", "caveat": "In rev-vdW-DF2's tests of this slab with Cl, CO and an adatom, a finer k-mesh than the energies' moved an energy of adsorption by up to 0.02 eV (2.5%), a wider cell (where the site was the same) by 0.009 eV (1.1%), and more held layers by 0.01 eV (1.2%), where the percentages are of those energies' mean size.", "series": ["Thermal ALD on NiSi₂(111) with SiHCl3 and then H2, in which the metal's precursor changes", "Thermal ALD on NiSi₂(111) from Ni(iPr-dad)2, in which the co-reactant changes", "Thermal ALD from Ni(iPr-dad)2 and SiHCl3 and then H2, in which the film or its face changes"], "conditions": "Ni(iPr-dad)2 at 10 Pa for 2 s, then SiHCl3 at 100 Pa for 10 s, then H2 at 100 Pa for 10 s, each followed by 5 s in vacuum.", "method": {"slab": "The slab was cut from the crystal at rev-vdW-DF2's lattice (a = 5.437 Å), and is 10.9 Å thick, with its lowest 50% of atoms held and Si outermost. In rev-vdW-DF2 it had the lowest surface energy of 18 endings of 9 low-index faces that aren't polar, each in its smallest cell, at chemical potentials midway between those of the film's equilibria with its two neighbouring solids.", "dft": "Plane-wave PAW DFT in our DFT code. Each adsorbed fragment and each step was calculated alone on a slab about 11 to 14 Å wide. Learned potentials proposed poses and paths, and rev-vdW-DF2 gave the structures and the adsorbates' harmonic vibrations. r²SCAN+rVV10, optB88-vdW and RPBE are single points on those. optB88-vdW is close kin to rev-vdW-DF2, so their agreement shows little. RPBE has no dispersion, and can leave a molecule unbound on those structures, which acts as a false barrier to its landing, so its kinetics means little for bulky precursors.", "network": "The steps were listed by rule: the loss of each ligand, the scissions of small fragments, chosen transfers of H and of ligands, and the ways to volatile products. A step outside that list may be faster. A metal complex or silane that any of our cycles doses is taken only in the pose in which it lands, even where a step makes it on the face. Some have a form that is lower by 0.2 to about 2 eV, so such a step can be far too slow. A larger ligand breaks down only by the one or two routes that a rough search with the learned potential PET-MAD found easiest, and takes H in one order. That choice matters: for one Ru precursor, adding other cycles' carbon fragments cut the growth 7 to 600 times, and the precursor's own deposition thousands of times.", "rates": "Harmonic transition-state theory, on the adsorbates' own modes less a saddle's lowest, with those under 50 cm⁻¹ raised to that, and ideal gases with their full entropy. There's no tunnelling, and equivalent paths count once. Diffusion and a molecule's landing in its adsorbed state are assumed to have no barrier. An atom joins or leaves a solid, with no barrier, as a bare adatom. On a flat face a lone one usually lies well above the solid, so the last ligand may leave more easily at a real step or island. A metal atom can also do so with one of the face's O, as at a kink, and in a further run with one halogen. Either can give etching, which may or may not be real. Where DFT's layers of a compound film's own elements, or of Al or Zn, gather into islands, atoms also pass straight between those and the solids, which can speed etching as well as growth, though a step's values are a lone adatom's. Other atoms first have to leave theirs.", "simulation": "Our own mean-field rate equations, with 15 sites a nm² and nothing fitted to measurements, ran from the clean face for up to 100 cycles. Residues can go on building up for thousands, so even a growth that isn't marked as still changing may later fall, or stop. By-products never return, one with a metal, Si or B but no C or H leaves no faster than its vapour pressure in that functional allows (where it isn't also a reactant, and the calculated solids and 100 Pa of O2 can make it up; RPBE's is often many powers of ten above the others', and can give false etching), and the face keeps its structure. In a cycle, residues stay on top and block the face, and a solid that their chemical potentials favour is only noted. The precursor was also run by itself, on the steps that all its cycles on this face share, and once more with its metal's carbides, nitrides, oxides and phosphides free to grow and one atomic layer of the film within reach. Any carbon of its own can also become graphite, with no barrier, in a third such run, and in no other. In those three its own O, and its N except on a nitride, are crowded as its other fragments are. No other solid has a surface of its own, so the model can miss the growth of an oxide that ends a real window. The cycles ended sooner only where they repeated exactly, or were very slow to integrate. Any others are marked as still changing if their deposit varied by over 5% plus 0.005 atoms a nm² in the last 30, unless they swing. A swing's mean can depend on the time steps. The metal and each calculated compound of the film's two elements can grow, with no barrier to nucleation or to mixing, though a bare metal atom reaches a compound only through its pure solid, and one atomic layer of the earlier film can react in each cycle, or in the whole of a reactant's run by itself. Many windows rest on that depth. Si or B that nothing takes up stays adsorbed, so its dose limits itself by assumption. Bare foreign adatoms that are under 1e-20 a site name no solid, unless the face also holds islands of them, or bare carbon chains.", "crowding": "A fragment's binding weakens as in DFT's layers of it, or of one with the same two or more atoms other than H, and steeply beyond the densest, which a small cell can make too sharp for a large ligand. Any other, and NH3, is raised by the layer's spreading pressure times its van der Waals footprint, and if it's volatile by at most its binding. Any attraction in DFT's layers is left out, unless single atoms gather into islands. A gas with a calculated vapour pressure counts as volatile above 1e-4 Pa, a sharp switch that can itself start or stop the growth. Only this cycle's own layers lend their curves, so another cycle on this face may crowd the same fragment differently. A molecule that may lie on top of the layer takes almost no room, so one that evaporates slowly can pile up past a layer. A metal complex's saddle is raised as its reactants are, and any other by the mean of its two sides. There are no hydrogen bonds between unlike species, so NH3 and H2O are hindered too much. In 5678 of our rev-vdW-DF2 calculations of a fragment or a saddle in a layer of another, made after this rule was chosen, the mean rise was 0.52 eV, and 0.80 eV by this rule, whose mean error was 0.50 eV (77% of the rises' mean size). 40% of those layers were of O, CO, Cl or F, and 75% on pure metals. A full layer can jam, since a step's products need their whole size in it, which can give a false lack of growth. Growth can be very sensitive to those sizes: making one residue 7% smaller cut one cycle's a hundredfold, and giving fragments that differ only in H their own sizes, in place of one, moved some onsets by over 200 K, in several functionals alike. The model also assumes that H crowds only H, that bare metal atoms crowd only each other, that a co-reactant's own O, N, halogen, Si, B, Al or Zn species crowd only each other (but for O beside a halide or oxide precursor), and that all the rest crowd each other. In DFT's layers those groups do crowd each other. The assumption stands in for a real layer's defects and for reactions on top of it, so the groups' amounts can add up to more than a real face holds. One further run has a single group. Where a layer was calculated in two cells, and its lone fragment binds more strongly in the wider one than in the narrower, that gain is left out, as is any smaller repulsion."}, "checks_against_measurements": ["This model missed our pass mark against published processes (70% of each outcome right, and temperatures within 50 K, better than guessing their median and 75% in order). So did an earlier version, whose cases guided its changes. It ran at its own doses, on flat faces, and is fitted to no case, but wasn't built blind to any. Growth counted, self-limited or not, at any temperature that the paper tried, unless one foreign solid stayed favoured. The figures are rev-vdW-DF2's. Its new cases are too few for a pass. Of 6 processes that grew the metal, it grew it in 3, but all of those are just old cases with one more dose. In 6 that grew an oxide or a nitride, it grew no metal, but nothing else either. For 7 precursors, its temperatures of decomposition were a mean 219 K from the published ones (42% of the absolute temperature; +162 K with its sign), or 120 K (23%; +40 K) if their carbon can become graphite, against 85 K for guessing their median. Many of the published ones are only upper bounds, and one is disputed. On the old cases, which are no test of the changes, it grew the metal in 19 of the 24 that did (RPBE in 4, and rev-vdW-DF2 in 2 if every adsorbate crowds every other), and wrongly in 3 of the 11 that didn't. It was off by 78 K (16%; +58 K) in 18 lowest reported temperatures of growth, against 47 K for guessing, and by 267 K (50%; +255 K) in 8 of decomposition, or 126 K (24%; +37 K) with graphite, against 86 K. Temperatures outside 50 to 650 °C count as those ends, and without graphite 9 of the 15 precursors didn't decompose below 650 °C. Most of the processes that grew the metal burn the ligands of Ru, Rh or Ir, and none confirms the model's growth from a chloride, or of a silicide or an aluminide.", "Against the tabulated enthalpies of 26 whole reactions of 12 precursors (halides, carbonyls and RuO₄), for each molecule of precursor, the mean absolute error was 1.57 eV (47% of the mean size) in rev-vdW-DF2, 1.59 (47%) in r²SCAN+rVV10, 1.94 (57%) in optB88-vdW and 1.76 (52%) in RPBE. Every one was too far uphill in every method, so the methods' spread doesn't show this error. VASP repeated three of them in all but RPBE, and was a further 0.05 to 0.36 eV uphill (2% to 13% of the error). In rev-vdW-DF2, 93 differences between them of over 0.3 eV (5.1 on average) were 15% off, and 95% had the right sign. So rev-vdW-DF2 missed our pass mark (0.5 eV and 15%). For 3 that burn two precursors' ligands, the mean absolute error was 5.53 eV (8.9% of the mean size) in rev-vdW-DF2, 4.46 (7.1%) in r²SCAN+rVV10, 5.67 (9.1%) in optB88-vdW and 4.88 (7.8%) in RPBE. So rev-vdW-DF2 missed our pass mark (the same).", "Against 15 barriers of small molecules on Ru, Rh, Ir and NiAl, derived from measurements (three are those of functionals that match molecular beams, one of them RPBE), the mean absolute error was 0.41 eV (46% of the mean size) in rev-vdW-DF2, 0.50 (55%) in r²SCAN+rVV10, 0.35 (39%) in optB88-vdW and 0.16 (18%) in RPBE. On average rev-vdW-DF2 put the 7 from the gas 0.56 eV (77%) too low, the 5 splittings on the surface 0.29 eV (31%) too low and the 3 recombinations 0.28 eV (22%) too high. In rev-vdW-DF2, 29 differences between them of over 0.2 eV (0.87 on average) were 58% off, and 86% had the right sign. So rev-vdW-DF2 missed our pass mark (0.2 eV and 25%, with differences under 50% off and 85% right in sign). RPBE met it. Trends between faces are barely tested. No measured case had a halogen, a precursor or a large ligand, or was on Mo or a silicide.", "Against 9 binding energies of H, O and small molecules on Ru, Rh and Ir, derived from measurements, the mean absolute error was 0.33 eV (29% of the mean size) in rev-vdW-DF2, 0.49 (43%) in r²SCAN+rVV10, 0.33 (29%) in optB88-vdW and 0.29 (25%) in RPBE. In rev-vdW-DF2, all of them were too strong. RPBE's error is mostly that of NH₃ and two alkanes, which it binds too weakly or not at all. In rev-vdW-DF2, 7 differences between them of over 0.2 eV (0.61 on average) were 25% off, and 100% had the right sign. So rev-vdW-DF2 missed our pass mark (0.2 eV and 25%, with differences under 50% off and 85% right in sign). Trends between faces are barely tested. No measured case had a halogen, a precursor or a large ligand, or was on Mo or a compound."], "this_network": {"fragments": 93, "steps": {"with a saddle": 124, "with no saddle on their lowest proposed path": 2, "with an estimated top": 2, "dropped, since a fragment of theirs falls apart by itself": 1}, "layers": 18}, "how_steps_are_given": "Each functional's list is the reaction energy and the barrier (electronic, in eV), and log10 of the rate constant per second at 200, 300 and 400 °C. All are for the bare face, and count from reactants that lie apart, so crowding changes them. A rate is the constant times each reactant's coverage, and a landing's is for one site at its dose's pressure. The bonds and the prefactor are rev-vdW-DF2's, and the prefactor goes with the electronic barrier at 300 °C. The lists of fastest steps rank only scissions, chosen transfers and desorption, and not additions or most other reverse steps, which may be faster.", "cycle": {"simulation": "rev-vdW-DF2's at 375 °C", "outcome": "self-limited growth, off the film's composition, with solid C favoured", "its last cycle's balance for each Ni atom, to two figures, without traces but with side reactions, which an endless supply of gas can make huge": "Ni(iPr-dad)2(g) + 4.8 SiHCl3(g) → 0.015 Ni3Si2(s) + 0.94 NiSi(s) + 1.7 CH3C(CH2)NH2(g) + 2 CH2CNH(g) + 3.8 SiCl2(g) + 2.1 C2H4(g) + 1.1 C2H2(g) + 0.32 HCN(g) + 0.36 H2(g) + 0.11 CH3(g) + 6.8 HCl(g)", "route": "One closed route along that cycle's net flows, for one unit of NiSi. Others run beside it, so its net reaction needn't be the balance.", "net": {"reaction": "Ni(iPr-dad)2(g) + SiHCl3(g) + H2(g) → NiSi(s) + 2 CH3C(CH2)NH2(g) + 2 CH2CNH(g) + 3 C2H4(g) + 3 HCl(g)", "electronic energy, and free energy at 200, 300 and 400 °C with each gas at 1 bar, in eV": {"rev-vdW-DF2": [7.61, 1.19, -0.02, -1.23], "r²SCAN+rVV10": [8.19, 1.78, 0.56, -0.65], "optB88-vdW": [7.9, 1.48, 0.26, -0.95], "RPBE": [5.13, -1.29, -2.51, -3.72]}, "agreement": "The functionals disagree on the sign at 300 °C, where they differ by up to 3.07 eV, or 367% of its mean size.", "by_other_methods": {"about": "Enthalpy at 298 K, partly from measurement. The gases and the solid's free atoms are in each method, in Gaussians, with rev-vdW-DF2's vibrations. The atoms condense by their elements' measured enthalpies of sublimation (CRC Handbook, 2000), and a compound forms from its elements in rev-vdW-DF2. It has no spin–orbit coupling, whose lowering of a heavy atom would put deposition further downhill. No rate or simulation uses it. Against the tabulated enthalpies of 12 reductions of gaseous halides and oxides by H₂, the mean absolute error was 0.46 eV (20% of the mean size) in ωB97M-V, 0.55 (23%) in ωB97M(2) and 0.35 (15%) in CCSD(T). So ωB97M-V missed our pass mark (0.5 eV and 15%). On the 26 reactions by which the slabs' methods were checked, the mean absolute error was 0.72 eV (21% of the mean size) in ωB97M-V, 0.85 (25%) in ωB97M(2) and 0.32 (9.4%) in CCSD(T). On the 3 that burn ligands, the mean absolute error was 1.68 eV (2.7% of the mean size) in ωB97M-V, 1.68 (2.7%) in ωB97M(2) and 0.32 (2.1%) in CCSD(T) (on the 1 that gave a value). No scored case had Rh or Ir. The double hybrid ωB97M(2) can break down on Ni and Co complexes: it gives 4.0 eV for Ni(CO)4 → Ni + 4 CO, over twice CCSD(T)'s 1.9. No scored case had Co.", "enthalpy_at_25_°C_eV": {"ωB97M-V": 6.51, "ωB97M(2)": 7.2}}}, "doses": [{"dose": "Ni(iPr-dad)2", "sum": "2 NiSi(s) + Ni(iPr-dad)2(g) → Ni3Si2(s) + 2 CH3C(CH2)NH2(g) + 2 CH2CNH(g) + 3 C2H4(g)", "steps": [{"step": "Ni(iPr-dad)2(g) → Ni(iPr-dad)2*", "rev-vdW-DF2": [-1.28, 0.0, 3.6, 3.6, 3.6], "r²SCAN+rVV10": [-1.39, 0.0, 3.6, 3.6, 3.6], "optB88-vdW": [-1.49, 0.0, 3.6, 3.6, 3.6], "RPBE": [0.45, 0.45, -7.7, -6.6, -5.9]}, {"step": "Ni(iPr-dad)2* → Ni(iPr-dad)* + iPr-dad*", "note": "Its top isn't a converged saddle, but is held where a learned potential's was.", "rev-vdW-DF2": [-3.21, 0.69, 5.2, 6.5, 7.4], "r²SCAN+rVV10": [-3.64, 0.8, 4.0, 5.5, 6.6], "optB88-vdW": [-3.08, 0.62, 6.0, 7.1, 7.9], "RPBE": [-2.38, 0.96, 2.4, 4.2, 5.4], "log10_prefactor": 12.6}, {"step": "Ni(iPr-dad)* → Ni* + iPr-dad*", "rev-vdW-DF2": [-0.31, 0.65, 5.8, 7.0, 7.8], "r²SCAN+rVV10": [-0.31, 0.77, 4.5, 5.9, 6.9], "optB88-vdW": [-0.37, 0.61, 6.3, 7.4, 8.1], "RPBE": [-0.56, 0.46, 7.9, 8.7, 9.3], "bonds_at_the_saddle": "Ni–N 2.71 Å", "log10_prefactor": 12.7}, {"step": "iPr-dad* → CH3CH(CH3)NCHCNCH(CH3)CH3* + H*", "times": "2", "rev-vdW-DF2": [0.47, 1.18, 2.1, 4.0, 5.3], "r²SCAN+rVV10": [0.42, 1.18, 2.1, 4.0, 5.4], "optB88-vdW": [0.55, 1.3, 0.8, 2.9, 4.4], "RPBE": [0.62, 1.32, 0.6, 2.7, 4.3], "bonds_at_the_saddle": "C–H 1.48 Å", "log10_prefactor": 14.4}, {"step": "CH3CH(CH3)NCHCNCH(CH3)CH3* → CH3CH(CH3)NCHCNC(CH3)CH3* + H*", "times": "2", "rev-vdW-DF2": [0.33, 0.66, 7.3, 8.3, 9.0], "r²SCAN+rVV10": [0.28, 0.67, 7.3, 8.3, 9.0], "optB88-vdW": [0.33, 0.69, 7.0, 8.0, 8.8], "RPBE": [0.43, 0.74, 6.5, 7.6, 8.4], "bonds_at_the_saddle": "C–H 1.66 Å", "log10_prefactor": 14.1}, {"step": "CH3CH(CH3)NCHCNC(CH3)CH3* → CH3CH(CH3)NCHCNC(CH2)CH3* + H*", "times": "2", "rev-vdW-DF2": [-0.1, 0.8, 6.6, 7.9, 8.8], "r²SCAN+rVV10": [-0.3, 0.8, 6.6, 7.9, 8.8], "optB88-vdW": [-0.14, 0.8, 6.6, 7.8, 8.8], "RPBE": [-0.14, 0.78, 6.8, 8.0, 8.9], "bonds_at_the_saddle": "C–H 1.56 Å", "log10_prefactor": 14.9}, {"step": "CH3CH(CH3)NCHCNC(CH2)CH3* → CH3CH(CH3)NCHC* + CH3C(CH2)N*", "times": "2", "rev-vdW-DF2": [-0.04, 1.01, 2.7, 4.5, 5.8], "r²SCAN+rVV10": [0.01, 1.08, 1.9, 3.9, 5.2], "optB88-vdW": [-0.08, 0.98, 3.0, 4.7, 6.0], "RPBE": [-0.1, 1.05, 2.3, 4.1, 5.5], "bonds_at_the_saddle": "N–C 1.99 Å", "log10_prefactor": 13.4}, {"step": "CH3CH(CH3)NCHC* → CH3C(CH3)NCHC* + H*", "times": "2", "rev-vdW-DF2": [0.86, 1.31, 0.4, 2.5, 4.1], "r²SCAN+rVV10": [0.79, 1.34, 0.1, 2.3, 3.8], "optB88-vdW": [0.87, 1.34, 0.1, 2.3, 3.8], "RPBE": [0.88, 1.49, -1.5, 1.0, 2.7], "bonds_at_the_saddle": "C–H 1.78 Å", "log10_prefactor": 14.1}, {"step": "CH3C(CH3)NCHC* → CH3C(CH2)NCHC* + H*", "times": "2", "rev-vdW-DF2": [0.01, 0.57, 7.3, 8.1, 8.7], "r²SCAN+rVV10": [-0.08, 0.56, 7.5, 8.3, 8.8], "optB88-vdW": [-0.02, 0.58, 7.3, 8.1, 8.7], "RPBE": [0.2, 0.71, 5.9, 6.9, 7.7], "bonds_at_the_saddle": "C–H 1.61 Å", "log10_prefactor": 13.2}, {"step": "CH3C(CH2)NCHC* → CH2C(CH2)NCHC* + H*", "times": "2", "rev-vdW-DF2": [-0.27, 0.67, 6.4, 7.4, 8.1], "r²SCAN+rVV10": [-0.43, 0.65, 6.7, 7.6, 8.3], "optB88-vdW": [-0.26, 0.71, 6.0, 7.1, 7.9], "RPBE": [-0.14, 0.83, 4.7, 6.0, 7.0], "bonds_at_the_saddle": "C–H 1.65 Å", "log10_prefactor": 13.3}, {"step": "CH2C(CH2)NCHC* → CH2C(CH2)N* + CHC*", "times": "2", "rev-vdW-DF2": [0.5, 1.46, -0.8, 1.8, 3.7], "r²SCAN+rVV10": [0.45, 1.45, -0.7, 1.9, 3.8], "optB88-vdW": [0.41, 1.36, 0.3, 2.7, 4.5], "RPBE": [0.34, 1.43, -0.5, 2.1, 3.9], "bonds_at_the_saddle": "C–N 2.22 Å", "log10_prefactor": 14.7}, {"step": "CH2C(CH2)N* → CH2CN* + CH2*", "times": "2", "rev-vdW-DF2": [1.21, 1.84, -5.5, -2.2, 0.2], "r²SCAN+rVV10": [1.29, 1.87, -5.9, -2.5, -0.1], "optB88-vdW": [1.2, 1.89, -6.0, -2.6, -0.2], "RPBE": [1.1, 1.9, -6.2, -2.7, -0.3], "bonds_at_the_saddle": "C–C 2.23 Å", "log10_prefactor": 14.0}, {"step": "CH3C(CH2)N* + H* → CH3C(CH2)NH*", "times": "2", "rev-vdW-DF2": [-0.18, 1.08, 2.1, 4.0, 5.4], "r²SCAN+rVV10": [-0.07, 1.23, 0.6, 2.8, 4.3], "optB88-vdW": [-0.14, 1.14, 1.6, 3.6, 5.0], "RPBE": [-0.31, 1.14, 1.5, 3.5, 4.9], "bonds_at_the_saddle": "N–H 1.50 Å", "log10_prefactor": 13.6}, {"step": "CH3C(CH2)NH* + H* → CH3C(CH2)NH2*", "times": "2", "rev-vdW-DF2": [0.32, 0.94, 3.6, 5.3, 6.5], "r²SCAN+rVV10": [0.39, 1.0, 3.0, 4.8, 6.0], "optB88-vdW": [0.38, 0.97, 3.3, 5.1, 6.3], "RPBE": [0.25, 0.87, 4.4, 5.9, 7.0], "bonds_at_the_saddle": "N–H 1.49 Å", "log10_prefactor": 13.6}, {"step": "CH3C(CH2)NH2* → CH3C(CH2)NH2(g)", "times": "2", "rev-vdW-DF2": [1.14, 1.14, 5.7, 7.7, 9.0], "r²SCAN+rVV10": [1.33, 1.33, 3.7, 6.0, 7.6], "optB88-vdW": [1.15, 1.15, 5.6, 7.6, 8.9], "RPBE": [0.35, 0.35, 13.0, 13.1, 13.1], "log10_prefactor": 17.7}, {"step": "CH2CN* + H* → CH2CNH*", "times": "2", "rev-vdW-DF2": [-0.42, 1.15, 1.0, 3.0, 4.4], "r²SCAN+rVV10": [-0.38, 1.33, -0.9, 1.4, 3.1], "optB88-vdW": [-0.31, 1.21, 0.3, 2.4, 4.0], "RPBE": [-0.18, 1.32, -0.9, 1.5, 3.1], "bonds_at_the_saddle": "N–H 1.49 Å", "log10_prefactor": 13.1}, {"step": "CH2CNH* → CH2CNH(g)", "times": "2", "rev-vdW-DF2": [2.02, 2.02, -2.1, 1.5, 4.0], "r²SCAN+rVV10": [2.26, 2.26, -4.6, -0.6, 2.3], "optB88-vdW": [1.98, 1.98, -1.7, 1.8, 4.3], "RPBE": [1.14, 1.14, 7.4, 9.3, 10.7], "log10_prefactor": 19.3}, {"step": "CHC* + H* → C2H2*", "times": "2", "rev-vdW-DF2": [-0.86, 0.69, 6.3, 7.4, 8.3], "r²SCAN+rVV10": [-0.88, 0.79, 5.2, 6.6, 7.5], "optB88-vdW": [-0.81, 0.75, 5.6, 6.9, 7.8], "RPBE": [-0.79, 0.72, 5.9, 7.1, 8.0], "bonds_at_the_saddle": "C–H 1.50 Å", "log10_prefactor": 13.5}, {"step": "C2H2* + H* → CH2CH*", "times": "2", "rev-vdW-DF2": [-0.37, 1.01, 3.2, 5.0, 6.2], "r²SCAN+rVV10": [-0.29, 1.2, 1.1, 3.3, 4.8], "optB88-vdW": [-0.42, 1.03, 3.0, 4.8, 6.0], "RPBE": [-0.61, 1.0, 3.3, 5.0, 6.3], "bonds_at_the_saddle": "C–H 1.81 Å", "log10_prefactor": 13.8}, {"step": "CH2CH* + H* → C2H4*", "times": "2", "rev-vdW-DF2": [-0.43, 0.95, 2.3, 3.9, 5.1], "r²SCAN+rVV10": [-0.36, 1.05, 1.2, 3.0, 4.3], "optB88-vdW": [-0.38, 1.08, 0.9, 2.8, 4.1], "RPBE": [-0.35, 1.18, -0.2, 1.9, 3.3], "bonds_at_the_saddle": "C–H 1.72 Å", "log10_prefactor": 12.3}, {"step": "2 CH2* → C2H4*", "rev-vdW-DF2": [-0.92, 0.74, 4.8, 6.2, 7.2], "r²SCAN+rVV10": [-0.96, 0.72, 5.0, 6.4, 7.4], "optB88-vdW": [-0.93, 0.76, 4.7, 6.1, 7.1], "RPBE": [-1.06, 0.73, 4.9, 6.3, 7.3], "bonds_at_the_saddle": "C–C 2.28 Å", "log10_prefactor": 12.8}, {"step": "C2H4* → C2H4(g)", "times": "3", "rev-vdW-DF2": [1.13, 1.13, 5.5, 7.4, 8.8], "r²SCAN+rVV10": [1.31, 1.31, 3.6, 5.9, 7.5], "optB88-vdW": [1.15, 1.15, 5.3, 7.3, 8.7], "RPBE": [0.57, 0.57, 11.5, 12.4, 13.0], "log10_prefactor": 17.4}, {"step": "Ni* → Ni(s)", "reaction_energy_eV": {"rev-vdW-DF2": 0.28, "r²SCAN+rVV10": 0.28, "optB88-vdW": 0.23, "RPBE": 0.4}}, {"step": "3 NiSi(s) → Ni3Si2(s) + Si*", "times": "2/3", "reaction_energy_eV": {"rev-vdW-DF2": 0.52, "r²SCAN+rVV10": 0.54, "optB88-vdW": 0.48, "RPBE": 0.37}}, {"step": "1/2 Ni(s) + Si* → 1/2 NiSi2(s)", "times": "2", "reaction_energy_eV": {"rev-vdW-DF2": -0.59, "r²SCAN+rVV10": -0.73, "optB88-vdW": -0.47, "RPBE": -0.49}}, {"step": "3/4 NiSi2(s) → 1/4 Ni3Si2(s) + Si*", "times": "4/3", "reaction_energy_eV": {"rev-vdW-DF2": 0.2, "r²SCAN+rVV10": 0.36, "optB88-vdW": 0.12, "RPBE": 0.12}}]}, {"dose": "SiHCl3", "sum": "Ni3Si2(s) + SiHCl3(g) → 3 NiSi(s) + HCl(g) + 2 Cl*", "steps": [{"step": "SiHCl3(g) → SiHCl3*", "rev-vdW-DF2": [-0.39, 0.0, 4.8, 4.8, 4.7], "r²SCAN+rVV10": [-0.41, 0.0, 4.8, 4.8, 4.8], "optB88-vdW": [-0.5, 0.0, 4.8, 4.8, 4.8], "RPBE": [0.23, 0.23, -1.2, -0.5, 0.0]}, {"step": "SiHCl3* → SiCl3* + H*", "rev-vdW-DF2": [-0.8, 0.51, 7.4, 8.2, 8.8], "r²SCAN+rVV10": [-0.97, 0.61, 6.4, 7.4, 8.1], "optB88-vdW": [-0.78, 0.55, 7.0, 7.9, 8.5], "RPBE": [-0.62, 0.66, 5.8, 6.9, 7.7], "bonds_at_the_saddle": "Si–H 1.61 Å", "log10_prefactor": 12.7}, {"step": "SiCl3* → SiCl2* + Cl*", "rev-vdW-DF2": [0.07, 0.85, 3.6, 5.1, 6.2], "r²SCAN+rVV10": [0.15, 1.01, 1.8, 3.7, 5.0], "optB88-vdW": [0.09, 0.93, 2.7, 4.4, 5.6], "RPBE": [0.03, 1.05, 1.4, 3.3, 4.7], "bonds_at_the_saddle": "Si–Cl 2.32 Å", "log10_prefactor": 12.6}, {"step": "SiCl2* → SiCl* + Cl*", "rev-vdW-DF2": [-0.21, 0.19, 10.7, 11.0, 11.2], "r²SCAN+rVV10": [-0.26, 0.22, 10.4, 10.8, 11.0], "optB88-vdW": [-0.19, 0.22, 10.3, 10.7, 11.0], "RPBE": [-0.19, 0.22, 10.3, 10.7, 11.0], "bonds_at_the_saddle": "Si–Cl 2.41 Å", "log10_prefactor": 12.7}, {"step": "SiCl* → Cl* + Si*", "rev-vdW-DF2": [-0.56, 0.34, 9.0, 9.7, 10.1], "r²SCAN+rVV10": [-0.58, 0.38, 8.5, 9.2, 9.7], "optB88-vdW": [-0.59, 0.35, 8.9, 9.5, 10.0], "RPBE": [-0.55, 0.43, 8.1, 8.9, 9.4], "bonds_at_the_saddle": "Si–Cl 3.57 Å", "log10_prefactor": 12.6}, {"step": "Ni3Si2(s) + Si* → 3 NiSi(s)", "reaction_energy_eV": {"rev-vdW-DF2": -0.52, "r²SCAN+rVV10": -0.54, "optB88-vdW": -0.48, "RPBE": -0.37}}, {"step": "Cl* + H* → HCl*", "rev-vdW-DF2": [1.38, 1.63, -3.2, -0.4, 1.7], "r²SCAN+rVV10": [1.62, 1.89, -6.0, -2.6, -0.3], "optB88-vdW": [1.44, 1.69, -3.9, -0.9, 1.2], "RPBE": [1.24, 1.66, -3.6, -0.6, 1.4], "bonds_at_the_saddle": "Cl–H 1.53 Å", "log10_prefactor": 14.0}, {"step": "HCl* → HCl(g)", "rev-vdW-DF2": [0.2, 0.2, 12.0, 12.2, 12.3], "r²SCAN+rVV10": [0.2, 0.2, 12.0, 12.2, 12.3], "optB88-vdW": [0.23, 0.23, 11.7, 11.9, 12.1], "RPBE": [-0.01, 0.0, 13.0, 13.1, 13.1], "log10_prefactor": 13.9}]}, {"dose": "H2", "sum": "H2(g) + 2 Cl* → 2 HCl(g)", "steps": [{"step": "H2(g) → H2*", "rev-vdW-DF2": [-0.05, 0.0, 5.8, 5.7, 5.7], "r²SCAN+rVV10": [-0.04, 0.0, 5.8, 5.7, 5.7], "optB88-vdW": [-0.06, 0.0, 5.8, 5.7, 5.7], "RPBE": [0.02, 0.02, 5.8, 5.7, 5.7]}, {"step": "H2* → 2 H*", "rev-vdW-DF2": [-0.52, 0.8, 1.8, 3.0, 3.9], "r²SCAN+rVV10": [-0.79, 0.79, 1.9, 3.2, 4.0], "optB88-vdW": [-0.54, 0.83, 1.5, 2.8, 3.7], "RPBE": [-0.45, 0.91, 0.6, 2.1, 3.1], "bonds_at_the_saddle": "H–H 1.08 Å", "log10_prefactor": 10.1}, {"step": "Cl* + H* → HCl*", "times": "2", "values": "as above"}, {"step": "HCl* → HCl(g)", "times": "2", "values": "as above"}]}]}, "competing_reactions": {"fastest_steps_of_each_reactant_and_ligand": {"Ni(iPr-dad)2*": [{"step": "Ni(iPr-dad)2* → Ni(iPr-dad)2(g)", "rev-vdW-DF2": [1.28, 1.28, 5.9, 8.1, 9.6], "r²SCAN+rVV10": [1.39, 1.39, 4.7, 7.1, 8.8], "optB88-vdW": [1.49, 1.49, 3.6, 6.2, 8.0], "RPBE": [-0.45, 0.0, 13.0, 13.1, 13.1], "log10_prefactor": 19.3}, {"step": "Ni(iPr-dad)2* → Ni(iPr-dad)* + iPr-dad*", "values": "as above"}, {"step": "Ni(iPr-dad)2* → Ni(CH3CH(CH3)NCHCNCH(CH3)CH3)(iPr-dad)* + H*", "rev-vdW-DF2": [-2.12, 1.25, 1.0, 3.1, 4.5], "r²SCAN+rVV10": [-2.51, 1.27, 0.9, 2.9, 4.4], "optB88-vdW": [-2.08, 1.31, 0.4, 2.6, 4.1], "RPBE": [-1.0, 1.23, 1.2, 3.2, 4.7], "bonds_at_the_saddle": "C–H 1.60 Å", "log10_prefactor": 14.1}], "SiHCl3*": [{"step": "SiHCl3* → SiHCl3(g)", "rev-vdW-DF2": [0.39, 0.39, 12.4, 12.9, 13.1], "r²SCAN+rVV10": [0.41, 0.41, 12.2, 12.7, 13.1], "optB88-vdW": [0.5, 0.5, 11.2, 11.9, 12.4], "RPBE": [-0.23, 0.0, 13.0, 13.1, 13.1], "log10_prefactor": 16.3}, {"step": "SiHCl3* → SiCl3* + H*", "values": "as above"}, {"step": "SiHCl3* → SiHCl2* + Cl*", "rev-vdW-DF2": [-0.91, 0.49, 7.2, 8.1, 8.7], "r²SCAN+rVV10": [-1.03, 0.64, 5.6, 6.8, 7.6], "optB88-vdW": [-0.9, 0.49, 7.2, 8.1, 8.7], "RPBE": [-0.74, 0.87, 3.2, 4.7, 5.9], "bonds_at_the_saddle": "Si–Cl 2.23 Å", "log10_prefactor": 12.4}], "H2*": [{"step": "H2* → H2(g)", "rev-vdW-DF2": [0.05, 0.05, 11.3, 11.2, 11.1], "r²SCAN+rVV10": [0.04, 0.04, 11.4, 11.3, 11.2], "optB88-vdW": [0.06, 0.06, 11.1, 11.1, 11.0], "RPBE": [-0.02, 0.0, 12.0, 11.8, 11.6], "log10_prefactor": 11.6}, {"step": "H2* → 2 H*", "values": "as above"}], "iPr-dad*": [{"step": "iPr-dad* → CH3CH(CH3)NCHCNCH(CH3)CH3* + H*", "values": "as above"}, {"step": "iPr-dad* → CH3CH(CH3)NCHCH* + CH3CH(CH3)N*", "rev-vdW-DF2": [0.41, 1.45, -2.2, 0.3, 2.2], "r²SCAN+rVV10": [0.54, 1.55, -3.3, -0.6, 1.4], "optB88-vdW": [0.35, 1.46, -2.3, 0.3, 2.1], "RPBE": [0.41, 1.61, -4.0, -1.1, 0.9], "bonds_at_the_saddle": "C–N 2.00 Å", "log10_prefactor": 13.1}, {"step": "iPr-dad* → iPr-dad(g)", "rev-vdW-DF2": [2.68, 2.68, -8.4, -3.6, -0.2], "r²SCAN+rVV10": [2.99, 2.99, -11.7, -6.3, -2.6], "optB88-vdW": [2.84, 2.84, -10.0, -5.0, -1.4], "RPBE": [0.89, 0.89, 10.7, 12.1, 13.1], "log10_prefactor": 20.0}]}, "the_precursor_alone": {"about": "One dose and purge of the precursor on the clean face at 400 °C, in rev-vdW-DF2's simulation.", "gases_given_off_less_taken_up_per_nm2": {"H2(g)": 2.1, "C2H4(g)": 1.6, "CH3C(CH2)NH2(g)": 1.5, "C2H2(g)": 1.0, "Ni(iPr-dad)2(g)": -1.0, "CH2CNH(g)": 0.98, "HCN(g)": 0.31}, "left_on_each_nm2": {"Si*": 1.5, "CH2C(CH2)N*": 1.1, "CH3*": 0.68, "CHCN*": 0.24}, "one_of_its_routes": "NiSi2(s) + Ni(iPr-dad)2(g) → 2 NiSi(s) + 2 CH3C(CH2)NH2(g) + 2 CH2C(CH2)N* + 2 C2H2(g) + 3 H2(g)", "steps": [{"step": "Ni(iPr-dad)2(g) → Ni(iPr-dad)2*", "values": "as above"}, {"step": "Ni(iPr-dad)2* → Ni(iPr-dad)* + iPr-dad*", "values": "as above"}, {"step": "Ni(iPr-dad)* → Ni* + iPr-dad*", "values": "as above"}, {"step": "iPr-dad* → CH3CH(CH3)NCHCNCH(CH3)CH3* + H*", "times": "2", "values": "as above"}, {"step": "CH3CH(CH3)NCHCNCH(CH3)CH3* → CH3CH(CH3)NCHCNC(CH3)CH3* + H*", "times": "2", "values": "as above"}, {"step": "CH3CH(CH3)NCHCNC(CH3)CH3* → CH3CH(CH3)NCHCNC(CH2)CH3* + H*", "times": "2", "values": "as above"}, {"step": "CH3CH(CH3)NCHCNC(CH2)CH3* → CH3CH(CH3)NCHC* + CH3C(CH2)N*", "times": "2", "values": "as above"}, {"step": "CH3CH(CH3)NCHC* → CH3C(CH3)NCHC* + H*", "times": "2", "values": "as above"}, {"step": "CH3C(CH3)NCHC* → CH3C(CH2)NCHC* + H*", "times": "2", "values": "as above"}, {"step": "CH3C(CH2)NCHC* → CH2C(CH2)NCHC* + H*", "times": "2", "values": "as above"}, {"step": "CH2C(CH2)NCHC* → CH2C(CH2)N* + CHC*", "times": "2", "values": "as above"}, {"step": "CH3C(CH2)N* + H* → CH3C(CH2)NH*", "times": "2", "values": "as above"}, {"step": "CH3C(CH2)NH* + H* → CH3C(CH2)NH2*", "times": "2", "values": "as above"}, {"step": "CH3C(CH2)NH2* → CH3C(CH2)NH2(g)", "times": "2", "values": "as above"}, {"step": "CHC* + H* → C2H2*", "times": "2", "values": "as above"}, {"step": "C2H2* → C2H2(g)", "times": "2", "rev-vdW-DF2": [1.91, 1.91, -2.3, 1.1, 3.5], "r²SCAN+rVV10": [2.12, 2.12, -4.6, -0.8, 1.9], "optB88-vdW": [1.86, 1.86, -1.7, 1.6, 3.9], "RPBE": [1.28, 1.28, 4.4, 6.7, 8.2], "log10_prefactor": 17.9}, {"step": "2 H* → H2*", "times": "3", "rev-vdW-DF2": [0.52, 1.32, 0.0, 2.3, 3.9], "r²SCAN+rVV10": [0.79, 1.58, -2.8, 0.0, 1.9], "optB88-vdW": [0.54, 1.36, -0.5, 1.9, 3.5], "RPBE": [0.45, 1.36, -0.5, 1.9, 3.5], "bonds_at_the_saddle": "H–H 1.08 Å", "log10_prefactor": 13.9}, {"step": "H2* → H2(g)", "times": "3", "values": "as above"}, {"step": "Ni* → Ni(s)", "values": "as above"}, {"step": "NiSi2(s) → NiSi(s) + Si*", "times": "2", "reaction_energy_eV": {"rev-vdW-DF2": 0.1, "r²SCAN+rVV10": 0.3, "optB88-vdW": -0.01, "RPBE": 0.04}}, {"step": "1/2 Ni(s) + Si* → 1/2 NiSi2(s)", "times": "2", "values": "as above"}]}, "by_thermodynamics": {"about": "Each reactant's most favourable overall reaction by itself or with the film, whatever its rate, among the calculated solids and this network's gases, by rev-vdW-DF2's free energy at 300 °C.", "Ni(iPr-dad)2": {"reaction": "20 NiSi2(s) + Ni(iPr-dad)2(g) → Si3N4(s) + 21 NiSi(s) + 16 SiC(s) + 16 H2(g)", "electronic energy, and free energy at 200, 300 and 400 °C with each gas at 1 bar, in eV": {"rev-vdW-DF2": [-14.26, -24.87, -26.33, -27.83], "r²SCAN+rVV10": [-13.74, -24.35, -25.81, -27.31], "optB88-vdW": [-16.44, -27.04, -28.51, -30.01], "RPBE": [-8.1, -18.71, -20.17, -21.67]}, "agreement": "The functionals agree on the sign at 300 °C, where they differ by up to 8.34 eV, or 33% of its mean size."}, "SiHCl3": {"reaction": "SiHCl3(g) → 1/4 Si(s) + 3/4 SiCl4(g) + 1/2 H2(g)", "electronic energy, and free energy at 200, 300 and 400 °C with each gas at 1 bar, in eV": {"rev-vdW-DF2": [-0.01, -0.08, -0.09, -0.1], "r²SCAN+rVV10": [0.0, -0.07, -0.08, -0.09], "optB88-vdW": [0.0, -0.06, -0.07, -0.09], "RPBE": [0.08, 0.01, 0.0, -0.01]}, "agreement": "The functionals disagree on the sign at 300 °C, where they differ by up to 0.09 eV."}, "H2": "none"}, "decomposition_in_the_gas": {"method": "Single points in Gaussian bases in our DFT code, on PBE0-D3(BJ) structures, for the single steps that a search with the learned potential OrbMol-v2 found likeliest. Saddles have transition-state theory's rates, and bonds that break without one a ceiling, from rejoining at every collision. The rates are for 10 Pa of the vapour in 100 Pa of N2, and are forward ones alone, so less is lost where the products rejoin. Surfaces, chains and routes of several steps aren't counted, and can be far faster. Against 5 measured rates of silanes' and aluminium alkyls' eliminations at high pressure, the rates were off by a mean factor of 18.1 in ωB97M-V, 19.8 in PBE0-D3(BJ) and 86.0 in r²SCAN-D4. As free-energy barriers, in ωB97M-V, 8 differences between them of over 0.2 eV (0.68 on average) were 29% off, and 100% had the right sign. So ωB97M-V missed our pass mark (tenfold, with differences under 50% off and 85% right in sign). No transition metal's rate was checked, nor the slowing at low pressure. These rates aren't in the simulation.", "Ni(iPr-dad)2": {"fastest_at_400_°C": "Ni(iPr-dad)2 → Ni(iPr-dad) + iPr-dad", "doubts": ["Some of these results are doubtful; see the notes after them."], "log10 of a ceiling on the calculated channels' forward rate per second at 200, 300 and 400 °C": {"ωB97M-V": [-4.8, -0.2, 3.0], "PBE0-D3(BJ)": [-4.6, -0.4, 2.6], "r²SCAN-D4": [-3.1, 0.8, 3.5], "ωB97M(2)": [-3.0, 1.3, 4.3]}, "notes_on_the_results": {"doubts": ["The fastest channel, Ni(iPr-dad)2 → Ni(iPr-dad) + iPr-dad, needs a change of spin, so its real rate may be lower by many powers of ten."]}}, "SiHCl3": {"fastest_at_400_°C": "SiHCl3 → SiCl2 + HCl", "log10 of the calculated channels' forward rate per second at 200, 300 and 400 °C": {"ωB97M-V": [-18.0, -12.5, -8.6], "PBE0-D3(BJ)": [-16.2, -11.0, -7.4], "r²SCAN-D4": [-15.6, -10.5, -7.0], "ωB97M(2)": [-18.8, -13.1, -9.2], "CCSD(T)": [-18.4, -12.8, -8.9]}}, "H2": {"fastest_at_400_°C": "H2 → 2 H", "log10 of a ceiling on the calculated channels' forward rate per second at 200, 300 and 400 °C": {"ωB97M-V": [-39.8, -31.6, -25.8], "PBE0-D3(BJ)": [-38.0, -30.1, -24.5], "r²SCAN-D4": [-39.4, -31.3, -25.6], "ωB97M(2)": [-39.8, -31.6, -25.8], "CCSD(T)": [-40.2, -31.9, -26.1]}}}}, "simulated_growth": {"about": "Simulated every 25 °C. Growth is the metal's atoms a nm² in the last cycle, and counts from 0.15. It's unlimited, as in chemical vapour deposition, if it's over 30 or if a dose of the precursor by itself still deposits over a quarter as much after 200 to 1,900 s of it, on the shared steps, which lack any traps or routes that this cycle's add. That deposit may then still be changing, by tenfold or more. What one reactant deposits otherwise is named at about that share, and etching is a net loss of the metal. Such rates assume an endless supply of gas. Self-limited growth needn't be saturated, since the cycle may clear the residues that stop a reactant by itself. A window is where growth is self-limited, the metal's share of the deposit is within 9 at.% of the film's, the precursor doesn't go on depositing with its residues, and no foreign solid is named. One is named only if it's favoured at the end of every dose (in unlimited growth, of the precursor's), among the elements and the incomplete set of compounds, nearly all binary, that were calculated. The face also has to hold over one atom a nm² of each of its foreign elements, even if only in whole ligands, so a solid may be favoured within a window too. Of several, the one that gains most for each of its atoms is named, though another may be more stable. All four functionals put every checked deposition from a halide, a carbonyl or RuO4 too far uphill, by about half of its enthalpy's mean size, so a lack of growth, or etching, may be false even where they agree.", "doubt": "Any metal from the precursor by itself grows at this compound face's rates, though it would soon cover the face, so such growth may be false. The precursor's carbon has no sink in the model's main runs, so any that stays shuts the face, and limits the growth by assumption. A lack of deposition by the precursor alone, or a window's upper end, is therefore no sign that it's stable. In the other limit, if its carbon can also become graphite with no barrier, which may be too easy, the precursor alone first goes on depositing at 400 °C in rev-vdW-DF2. Only bare C atoms and chains become graphite, so any other fragments can jam the face, and delay that by over 100 K. Near or below the simulated amounts of Cl*, DFT's layers rebuild the face or react, so their saturation is unsure, and a real face may go on reacting.", "rev-vdW-DF2": {"outcomes": {"50 to 150 °C": "no growth of NiSi2", "175 °C": "no growth of NiSi2, with solid SiC favoured", "200 °C": "no growth of NiSi2, with solid Si3N4 favoured", "225 to 325 °C": "no growth of NiSi2, with solid C favoured", "350 to 375 °C": "self-limited growth, off the film's composition, with solid C favoured", "400 to 600 °C": "unlimited growth, off the film's composition, with solid C favoured", "625 to 650 °C": "unlimited growth, off the film's composition"}, "°C": [100, 150, 200, 250, 300, 350, 400], "Ni in a cycle": [0, 0, 0.0094, 0.032, 0.055, 0.27, 0.72], "Si in a cycle": [0, 0, 0, 0.026, 0.055, 0.26, 0.7], "Ni from the precursor alone, with no sink for its carbon": [0, 0, 0, 0, 0, 0.023, 0.32], "Ni from the precursor alone, if its residues can form solids, and its carbon graphite, with no barrier": [0, 0, 0, 0, 0, 0.024, 0.33], "still_changing_in_the_last_cycle": "125 °C", "earlier_cycles_that_did_grow_where_the_last_doesn't,_if_ten_or_more": {"325 °C": 10}, "C left in broken ligands by its first dose": [1.6, 4.6, 11, 9.9, 8.2, 7.3, 4.5], "at_325_°C_where_the_cycles_give_no_growth": {"left_on_each_nm2": {"Cl*": 3.5, "CH3*": 2.1, "CH2C(CH2)N*": 0.6}, "most_limiting_step": "CH2C(CH2)NH2* + H* → CH3C(CH2)NH2*, in the dose and purge of H2. Its barrier on the bare face is 0.87 eV. Made ten times faster both ways, it raises the growth a few cycles later from 0.12 to 0.21, the most of 35 tried that pile up no residue. Over the last 20 of 200 more cycles the mean growth is 0.21 with that haste, and 0.12 without."}}, "r²SCAN+rVV10": {"outcomes": {"50 to 250 °C": "no growth of NiSi2", "275 °C": "no growth of NiSi2, with solid SiC favoured", "300 to 375 °C": "no growth of NiSi2, with solid C favoured", "400 °C": "self-limited growth, with solid C favoured", "425 °C": "unlimited growth, with solid C favoured", "450 to 650 °C": "unlimited growth, off the film's composition, with solid C favoured"}, "°C": [100, 150, 200, 250, 300, 350, 400], "Ni in a cycle": [0, 0, 0, 0.015, 0.035, 0.068, 0.26], "Si in a cycle": [0, 0, 0, 0, 0.032, 0.14, 0.48], "Ni from the precursor alone, with no sink for its carbon": [0, 0, 0, 0, 0, 0, 0.011], "Ni from the precursor alone, if its residues can form solids, and its carbon graphite, with no barrier": [0, 0, 0, 0, 0, 0, 0], "still_changing_in_the_last_cycle": "175, 225 and 300 °C", "C left in broken ligands by its first dose": [4.3, 7.6, 12, 10, 8.6, 7.5, 6.5], "at_375_°C_where_the_cycles_give_no_growth": {"left_on_each_nm2": {"Cl*": 3.7, "CH3*": 2.0, "CH2C(CH2)N*": 0.13, "Si*": 0.08}, "most_limiting_step": "Ni(iPr-dad)2* → Ni(iPr-dad)* + iPr-dad*, in the dose and purge of Ni(iPr-dad)2. Its barrier on the bare face is 0.80 eV. Made ten times faster both ways, it raises the growth a few cycles later from 0.14 to 0.31, the most of 35 tried that pile up no residue. Over the last 20 of 200 more cycles the mean growth is 0.31 with that haste, and 0.14 without."}}, "optB88-vdW": {"outcomes": {"50 to 150 °C": "no growth of NiSi2", "175 to 200 °C": "no growth of NiSi2, with solid Si3N4 favoured", "225 to 325 °C": "no growth of NiSi2, with solid C favoured", "350 to 375 °C": "self-limited growth, off the film's composition, with solid C favoured", "400 to 650 °C": "unlimited growth, off the film's composition, with solid C favoured"}, "°C": [100, 150, 200, 250, 300, 350, 400], "Ni in a cycle": [0, 0, 0.0088, 0.025, 0.065, 0.33, 1.3], "Si in a cycle": [0, 0, -0.016, 0.009, 0.062, 0.29, 0.64], "Ni from the precursor alone, with no sink for its carbon": [0, 0, 0, 0, 0, 0.023, 0.54], "Ni from the precursor alone, if its residues can form solids, and its carbon graphite, with no barrier": [0, 0, 0, 0, 0, 0.025, 0.58], "C left in broken ligands by its first dose": [0.22, 3.7, 10, 10, 10, 11, 7.7], "at_325_°C_where_the_cycles_give_no_growth": {"left_on_each_nm2": {"Cl*": 6.8, "CH2C(CH2)N*": 2.2, "CH3*": 1.6, "CH2C(CH2)NH*": 0.057}, "most_limiting_step": "CH2C(CH2)NH2* + H* → CH3C(CH2)NH2*, in the dose and purge of Ni(iPr-dad)2. Its barrier on the bare face is 0.87 eV. Made ten times faster both ways, it raises the growth a few cycles later from 0.14 to 0.32, the most of 37 tried that pile up no residue. Over the last 20 of 200 more cycles the mean growth is 0.31 with that haste, and 0.14 without."}}, "RPBE": {"outcomes": {"50 to 650 °C": "no growth of NiSi2"}, "°C": [100, 150, 200, 250, 300, 350, 400], "Ni in a cycle": [0, 0, 0, 0, 0, 0, 0], "Si in a cycle": [0, 0, 0, 0, 0, 0, 0], "Ni from the precursor alone, with no sink for its carbon": [0, 0, 0, 0, 0, 0, 0], "Ni from the precursor alone, if its residues can form solids, and its carbon graphite, with no barrier": [0, 0, 0, 0, 0, 0, 0], "where_the_film_loses_almost_only_Si,_which_can't_last": "650 °C", "C left in broken ligands by its first dose": [0, 0, 0, 0, 0, 0, 0], "at_400_°C_where_the_cycles_give_no_growth": {"left_on_each_nm2": {"Si*": 1.5}}}, "rev-vdW-DF2, if every adsorbate crowds every other": {"50 to 150 °C": "no growth of NiSi2", "175 to 250 °C": "no growth of NiSi2, with solid C favoured", "275 to 325 °C": "no growth of NiSi2", "350 °C": "no growth of NiSi2, with solid C favoured", "375 to 450 °C": "self-limited growth, off the film's composition", "475 to 650 °C": "self-limited growth, off the film's composition; the precursor by itself deposits more if its residues can form Ni3C (which is unstable to its elements at 300 °C, and so stands for an impure film)"}, "rev-vdW-DF2, if a metal atom can join or leave the film with one halogen, as at a kink": {"50 to 150 °C": "no growth of NiSi2", "175 °C": "no growth of NiSi2, with solid SiC favoured", "200 °C": "no growth of NiSi2, with solid Si3N4 favoured", "225 to 325 °C": "no growth of NiSi2, with solid C favoured", "350 to 375 °C": "self-limited growth, off the film's composition, with solid C favoured", "400 to 600 °C": "unlimited growth, off the film's composition, with solid C favoured", "625 to 650 °C": "unlimited growth, off the film's composition"}}, "one_simulated_cycle": {"about": "Cycle 22 of rev-vdW-DF2's simulation at 375 °C, on each nm². Only the largest amounts are given.", "doses": [{"dose": "Ni(iPr-dad)2", "gases_given_off_less_taken_up": {"H2(g)": 1.2, "C2H4(g)": 0.66, "CH3C(CH2)NH2(g)": 0.59, "C2H2(g)": 0.49, "Ni(iPr-dad)2(g)": -0.48, "HCl(g)": 0.37, "CH2CNH(g)": 0.27}, "left_after_its_purge": {"Cl*": 1.6, "CH3*": 1.3, "CH2C(CH2)N*": 1.1, "CHCN*": 0.072}, "change_in_solids": {"NiSi(s)": -0.67, "Ni3Si2(s)": 0.23, "Ni2Si(s)": 0.21}}, {"dose": "SiHCl3", "gases_given_off_less_taken_up": {"SiHCl3(g)": -2.3, "SiCl2(g)": 1.8, "HCl(g)": 1.5, "H2(g)": 0.3, "C2H4(g)": 0.28, "CH2CNH(g)": 0.24, "HCN(g)": 0.086}, "left_after_its_purge": {"Cl*": 3.4, "CH3*": 1.0, "CH2C(CH2)N*": 0.69, "CHCN*": 0.091}, "change_in_solids": {"NiSi(s)": 1.1, "Ni3Si2(s)": -0.23, "Ni2Si(s)": -0.21}}, {"dose": "H2", "gases_given_off_less_taken_up": {"HCl(g)": 1.4, "H2(g)": -1.3, "CH2CNH(g)": 0.43, "CH3C(CH2)NH2(g)": 0.17, "C2H4(g)": 0.086, "HCN(g)": 0.045, "CH3(g)": 0.013}, "left_after_its_purge": {"Cl*": 2.0, "CH3*": 1.3, "CH2C(CH2)N*": 0.14}, "change_in_solids": {"NiSi(s)": -0.022}}]}, "simulated_window_up_to_400_°C": {"rev-vdW-DF2": "none", "r²SCAN+rVV10": "none", "optB88-vdW": "none", "RPBE": "none", "agreement": "No functional has one.", "rev-vdW-DF2, if every adsorbate crowds every other": "none", "rev-vdW-DF2, if a metal atom can join or leave the film with one halogen, as at a kink": "none", "self-limited growth, without the window's other conditions": {"rev-vdW-DF2": "350 to 375 °C", "r²SCAN+rVV10": "400 °C", "optB88-vdW": "350 to 375 °C", "RPBE": "none"}}}